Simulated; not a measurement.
{"formula": "CoFe2O4", "space_group": "Fd-3m", "property": "dielectric response", "method": {"name": "r²SCAN+U (U = 2.3 eV on Co and 2.5 eV on Fe) finite displacements for the vibrations and the Born charges, by forces and Berry phases, and HSE06 perturbation theory for the electronic permittivity, at 0 K, in its magnetic order", "program": "dft", "known_error": "In our tests of this method on magnetic insulators in which HSE06 gave a value, most of them with a U, the electronic permittivity was typically 5% from the measured one (12 crystals, whose mean errors reached 10%), and the static one typically 7% (15, many measured at room temperature, whose mean errors reached 21%)."}, "notes": ["Perturbation theory here doesn't take r²SCAN with spin, so the electronic permittivity is HSE06's, on the same structure.", "The indices and the reflectance, at normal incidence, hold well below the gap and above the vibrations, and the polarisability is by Clausius and Mossotti's relation.", "Tensors have x along a and y in the plane of a and b, and a Born tensor is that of the atom at its site's listed position, with a row for each direction of the field.", "The listed frequencies are harmonic, at Γ and transverse, with each degenerate set given once. Stability away from Γ wasn't calculated.", "The remaining notes are on the crystal's structure and ground state.", "In our tests on oxides, the gap in r²SCAN with a U missed measured ones by 0.5 eV on average, and was about as often too wide as too narrow.", "r²SCAN+U can choose the wrong magnetic order, or give one to a crystal that really has none."], "caution": "Some of these results are doubtful; see the notes after them.", "structure": {"origin_choice": 2, "cell": {"a": 8.453}, "sites": [["Co", "8a", 0.125, 0.125, 0.125], ["Fe", "16d", 0.5, 0.5, 0.5], ["O", "32e", 0.2598, 0.2598, 0.2598]], "relaxed_in": "r²SCAN+U (U = 2.3 eV on Co and 2.5 eV on Fe)", "starting_structure": "a calculated one from the Materials Project"}, "values": {"static_permittivity": 15.7, "electronic_permittivity": 5.11, "ionic_permittivity": 10.6, "refractive_index": 2.26, "principal_refractive_indices": [2.26, 2.26, 2.26], "birefringence": 0.0, "reflectance_below_the_gap": 0.149, "electronic_polarisability_Å3_per_formula_unit": 10.4, "static_permittivity_tensor": [[15.7, 0, 0], [0, 15.7, 0], [0, 0, 15.7]], "electronic_permittivity_tensor": [[5.11, 0, 0], [0, 5.11, 0], [0, 0, 5.11]], "born_charges_e": [{"site": "Co", "mean": 2.38}, {"site": "Fe", "mean": 3.5, "tensor": [[3.5, 0.63, 0.63], [0.63, 3.5, 0.63], [0.63, 0.63, 3.5]]}, {"site": "O", "mean": -2.35, "tensor": [[-2.35, -0.04, -0.04], [-0.04, -2.35, -0.04], [-0.04, -0.04, -2.35]]}], "infrared_active_frequencies_cm-1": [185, 319, 358, 526], "permittivity_that_each_adds": [0.01, 8.26, 1.46, 0.85], "other_optical_frequencies_cm-1": [126, 191, 218, 330, 351, 368, 422, 465, 477, 571, 636, 659], "highest_polar_longitudinal_frequency_cm-1": 642}, "measured": ["Measured: highest zone-centre phonon 682 cm⁻¹ (cubic inverse spinel, powder, Raman spectroscopy).", "Measured: highest zone-centre phonon 696 cm⁻¹ (single crystal, 298 K, highest Raman band).", "Measured: highest zone-centre phonon 696 cm⁻¹ (single crystal, 298 K, highest Raman-active mode, Raman spectroscopy).", "Measured: refractive index 2.48 (at 589 nm).", "Measured: static permittivity 10 (inverse spinel, polycrystal, 298 K, approximate, at 6.6 cm wavelength).", "Measured: static permittivity 10 (spinel, polycrystal, 293 K, real part at 4.55 GHz)."], "ground_state": {"method": "r²SCAN+U", "program": "dft", "energy_above_hull_meV_per_atom": 11, "magnetic_order": "ferrimagnetic"}, "notes_on_the_results": {"notes": ["Of the 10.6 that the ions add to the mean permittivity, 8.26 comes from the vibration at 319 cm⁻¹ (kinetic energy 49% O, 38% Fe and 12% Co), 1.46 from that at 358 cm⁻¹ (60% Fe, 29% O and 11% Co) and 0.85 from that at 526 cm⁻¹ (86% O and 11% Fe). The polar vibrations' mean frequency, weighted by what each adds and taken over inverse squares, is 333 cm⁻¹.", "The lowest optical vibration's kinetic energy is 92% Fe, and the highest one's 100% O.", "Where the gap without exact exchange is narrow or closed, as it is here, HSE06's electronic permittivity can be far off.", "The structure's symmetry forbids piezoelectricity.", "For comparison, the crystal was relaxed again and calculated wholly in PBEsol, with a U of 3.32 eV on Co and 3.5 eV on Fe. Its volume there is 1.0% smaller. That gives a mean electronic permittivity of 6.80 and a static one of 19.2, with the lowest vibration at 114 cm⁻¹. That relaxation, and any run in PBEsol with phonons or Berry phases, count in this record's times, but not in its values.", "The remaining notes are on the crystal's structure and ground state.", "The crystal lies 11 meV per atom above another structure of this formula, one from the Materials Project in space group Imma."]}, "run_times": {"this_property": ["r²SCAN+U finite-difference Γ-point phonons with their ground state (14 atoms, 5×5×5 k-mesh, spin-polarised): 65 s on 16 vCPUs (AMD EPYC).", "r²SCAN+U single point with Berry-phase polarisation, 5 runs (14 atoms, 5×5×5 k-mesh, spin-polarised): 84 s to 4.0 min each on 4 vCPUs (Intel Xeon), summing to 16 min.", "HSE06 single point (14 atoms, 3×3×3 k-mesh, spin-polarised): 33 s on 16 vCPUs (AMD EPYC).", "HSE06 DFPT permittivity and Born charges with their ground state (14 atoms, 3×3×3 k-mesh, 6×6×6 k-mesh for the field's response in a reduced basis, 2×2×2 k-mesh for the exact exchange in that response, spin-polarised): 9.2 min on 16 vCPUs (AMD EPYC).", "PBEsol+U single point, 6 runs (14 atoms, spin-polarised): from 7 s (4×4×4 k-mesh, light settings) to 17 s (8×8×8 k-mesh) on 4 vCPUs (Intel Xeon), summing to 70 s.", "PBEsol+U search for the lowest filling of the orbitals, 2 runs (14 atoms, 16 k-points, spin-polarised, light settings): 7 to 9 s each on 4 vCPUs (Intel Xeon).", "PBEsol+U relaxation (14 atoms, 5×5×5 k-mesh, spin-polarised, 5 steps): 15 s on 4 vCPUs (Intel Xeon).", "PBEsol+U single point with band energies, 2 runs (14 atoms, 7×7×7 k-mesh, spin-polarised): 14 s (bands at 2 k-points) and 20 s (bands at 48 k-points) on 4 vCPUs (Intel Xeon).", "PBEsol+U DFPT Γ-point phonons, permittivity and Born charges with their ground state (14 atoms, 6×6×6 k-mesh, 8×8×8 k-mesh for the field's response in a reduced basis, spin-polarised): 5.2 min on 16 vCPUs (AMD EPYC).", "Together these used 5.5 vCPU-hours."]}}